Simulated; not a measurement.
{"formula": "Ba2SrTc2N6", "space_group": "C2/m", "property": "relaxed structure and formation energy", "method": {"name": "r²SCAN", "program": "dft", "known_error": "On compounds other than oxides and halides in our tests, it missed measured formation enthalpies by 0.06 eV per atom and volumes by 1.6% on average. Its competing phases and elements may have used any of our builds. Put on one zero, their energies agreed within 0.13 meV per atom in nine of ten, but about one magnetic run in fifty ended in another state."}, "notes": ["A learned potential took the relaxation's first steps, and DFT finished it. No distortion of lower symmetry was looked for, except any that an order of spins or orbitals brings, so the crystal may be unstable against one.", "The hull is built from a list of measured and predicted phases of these elements, in the same method. Most of those were relaxed by a learned potential and then loosely by DFT, which in a few left the potential's cell as it was.", "In our tests the cohesive energies of 22 transition metals missed by 0.4 eV per atom on average, and a compound carries its elements' errors in proportion.", "The density takes Tc's mass number as 98.", "A label such as N1 counts that element's sites, in the structure's order.", "The formation energy is relative to bcc Ba, fcc Sr (ferromagnetic in r²SCAN, unlike the real metal; the moments lower that metal by about 8 meV per Sr atom), hcp Tc and N₂ molecules.", "Our list of phases has no other structure of this formula, so none was compared.", "Technetium has no stable isotope, so this crystal is radioactive.", "The gap in r²SCAN is typically 20 to 30% too narrow, by our tests."], "values": {"formation_energy_eV_per_atom": -0.735, "energy_above_hull_meV_per_atom": 8, "cohesive_energy_eV_per_atom": 5.02, "band_gap_eV": 1.8, "gap_is_direct": false, "least_direct_gap_eV": 1.98, "density_g_per_cm3": 5.06, "volume_Å3_per_atom": 19.15, "magnetic_order": "none", "dimensions_of_bonding": 3, "is_polar": false, "nearest_neighbours_Å": {"Tc–N": 1.75, "Sr–N": 2.55, "Ba–N": 2.86}, "neighbours": {"Ba": "9 N (5 at 2.86 to 2.94 and 4 at 3.35 to 3.40 Å)", "Sr": "6 N (4 at 2.55 and 2 at 2.67 Å) [SrN₆ octahedron, angles 81 to 99°]", "Tc": "3 N (1 at 1.75 and 2 at 1.76 Å) and 1 Tc at 2.64 Å [TcN₃, with angles of 112 and 117°]", "N1": "1 Tc at 1.75 Å, 1 Sr at 2.67 Å and 3 Ba (1 at 2.91 and 2 at 3.35 Å)", "N2": "1 Tc at 1.76 Å, 1 Sr at 2.55 Å and 3 Ba (1 at 2.86, 1 at 2.94 and 1 at 3.40 Å)"}, "shortest_distances_of_other_pairs_Å": {"Ba–Tc": 3.44, "Ba–Ba": 3.91, "Sr–Tc": 3.92, "Ba–Sr": 3.97}, "lowest_mixture_of_other_formulas": [{"formula": "Ba3TcN4", "space_group": "Pbca", "share_of_atoms": 0.485, "formation_energy_eV_per_atom": -0.889, "structure_is_by_analogy": true}, {"formula": "SrTc2N4", "space_group": "Cmm2", "share_of_atoms": 0.371, "formation_energy_eV_per_atom": -0.584, "structure_is_from": "our own calculations"}, {"formula": "Sr5Tc2N7", "space_group": "P-1", "share_of_atoms": 0.106, "formation_energy_eV_per_atom": -0.889, "structure_is_by_analogy": true}, {"formula": "N2", "space_group": "Pa-3", "share_of_atoms": 0.038, "formation_energy_eV_per_atom": -0.016, "structure_is_from": "the Materials Project"}], "energy_above_that_mixture_meV_per_atom": 8}, "structure": {"cell": {"a": 10.874, "b": 6.229, "c": 7.314, "beta": 121.73}, "sites": [["Ba", "4i", 0.2104, 0, 0.6908], ["Sr", "2a", 0, 0, 0], ["Tc", "4i", 0.4696, 0, 0.3001], ["N", "4i", 0.2805, 0, 0.1335], ["N", "8j", 0.0599, 0.2657, 0.3004]], "relaxed_in": "r²SCAN", "before_relaxation": {"source": "a calculated one from the Alexandria database", "space_group": "C2/m", "cell": {"a": 10.981, "b": 6.289, "c": 7.387, "beta": 121.71}, "sites": [["Ba", "4i", 0.2117, 0, 0.691], ["Sr", "2a", 0, 0, 0], ["Tc", "4i", 0.4699, 0, 0.3006], ["N", "4i", 0.2803, 0, 0.1329], ["N", "8j", 0.06, 0.2653, 0.2986]]}}, "notes_on_the_results": {"notes": ["Through its 9 N, Ba shares faces with 1 Ba and 1 Sr, edges with 4 Ba, 3 Sr and 3 Tc, and corners with 6 Ba and 3 Tc. Through its 6 N, Sr shares faces with 2 Ba, edges with 6 Ba, and corners with 6 Tc. Through its 3 N, Tc shares edges with 3 Ba, and corners with 3 Ba and 3 Sr.", "No moments survive from a start with parallel spins.", "The band gap is indirect, from the zone-boundary point k = (0, 0, 0.5) to a point near k = (0, 0.6, 0). The least direct gap lies at a point near k = (1, 0.27, 0). Here k is in the reciprocal axes of the conventional cell."]}, "run_times": {"relaxation_and_ground_state": ["The learned potential PET-MAD, first guess at the structure, which DFT may not use (11 atoms): 15 s on 4 vCPUs (AMD EPYC).", "r²SCAN single point, 2 runs (11 atoms): 15 s (45 k-points, spin-polarised) and 22 s (180 k-points) on 4 vCPUs (Intel Xeon).", "r²SCAN relaxation (11 atoms, 45 k-points, 7 steps): 17 s on 4 vCPUs (Intel Xeon).", "r²SCAN single point with band energies (11 atoms, 48 k-points, bands at 110 k-points): 7 s on 16 vCPUs (Intel Xeon).", "r²SCAN single point with band energies, 2 runs (11 atoms, 48 k-points): 10 s (bands at 15 k-points) and 16 s (bands at 33 k-points) on 4 vCPUs (Intel Xeon).", "Together these used 8.2 vCPU-minutes."]}}